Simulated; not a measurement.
{"formula": "Ba6Y2PtRu3O18", "space_group": "P3m1", "property": "orbital make-up of the electronic states", "method": {"name": "r²SCAN, with Löwdin's projections of the states", "program": "our DFT code", "known_error": "In our tests on 61 crystals, our DFT code and VASP agreed within 0.05 eV on a centre and 1 point on a share nine times in ten, but another choice of orbitals often changes a share by 10 to 60% of itself, and typically moves a centre by 0.1 eV, or by 0.3 for an early metal's d and 0.7 for a metal's p."}, "notes": ["Our DFT code projects the states on free atoms' orbitals, made orthogonal by Löwdin's method, and our own script averages over energy, so counts and shares are approximate.", "A shell's centre is the mean energy of the middle 80% of its filled states, over all its element's atoms, and its marks are the means around their 10% and 90% points. Its count includes its share of the bonds, so a formally empty shell has one too.", "What a shell has below the lowest energy that is counted, as in the 2s bands of N, O and F, is left out, so its count can be short.", "Energies are from the valence-band top, and states are counted down to −12 eV, or −17 for Ba 5p. A shell may have gaps between its marks, so its centre is a mean and needn't be a level. Weight in a distant band can pull a mark far out, and the centre too.", "The shares of the highest filled and the lowest empty state are means over any states that are degenerate with them. Those within 0.3 eV can differ, since a flatter band nearby can outweigh that state.", "The rest of the states lies in shells that aren't named, such as most elements' outer s, or in no orbital, as between the atoms. Most metals' empty p shells aren't projected on, so their neighbours' counts and shares take in part of that weight.", "The empty d shell of Ba is projected on for the shares, and not for the counts.", "The d shells of Ba and Y are wide enough to take in part of the neighbours' states, so their weight in the filled states can be too high.", "These states are calculated without spin–orbit coupling, which would split Ba 5p and Pt 5d.", "The remaining notes are on the crystal's structure and ground state.", "The magnetic orders were compared without spin–orbit coupling, which is strong on Ru, and can change which is lowest.", "r²SCAN can choose the wrong magnetic order, or give one to a crystal that really has none."], "caution": "The crystal's structure or ground state is in some doubt; see the notes after the results.", "structure": {"cell": {"a": 5.902, "c": 14.611}, "sites": [["Ba", "1a", 0, 0, 0], ["Ba", "1a", 0, 0, 0.4937], ["Ba", "1b", "1/3", "2/3", 0.1557], ["Ba", "1b", "1/3", "2/3", 0.8526], ["Ba", "1c", "2/3", "1/3", 0.3418], ["Ba", "1c", "2/3", "1/3", 0.6539], ["Y", "1a", 0, 0, 0.2472], ["Y", "1a", 0, 0, 0.751], ["Pt", "1b", "1/3", "2/3", 0.409], ["Ru", "1b", "1/3", "2/3", 0.5914], ["Ru", "1c", "2/3", "1/3", 0.0846], ["Ru", "1c", "2/3", "1/3", 0.9097], ["O", "3d", 0.1747, 0.8253, 0.3314], ["O", "3d", 0.1758, 0.8242, 0.6611], ["O", "3d", 0.4847, 0.5153, 0.5013], ["O", "3d", 0.5112, 0.4888, 0.9965], ["O", "3d", 0.8245, 0.1755, 0.1562], ["O", "3d", 0.824, 0.176, 0.8362]], "relaxed_in": "r²SCAN", "starting_structure": "a calculated one from the Materials Project"}, "values": {"filled_shells": {"Ba 5p": {"electrons_per_atom": 5.9, "centre_eV": -12.16, "lower_mark_eV": -12.5, "upper_mark_eV": -11.4}, "Y 4d": {"electrons_per_atom": 1.3, "centre_eV": -3.77, "lower_mark_eV": -6.2, "upper_mark_eV": -1.6}, "Pt 5d": {"electrons_per_atom": 7.5, "centre_eV": -4.34, "lower_mark_eV": -6.6, "upper_mark_eV": -0.7}, "Ru 4d": {"electrons_per_atom": 5.6, "centre_eV": -4.55, "lower_mark_eV": -6.5, "upper_mark_eV": -0.7}, "O 2p": {"electrons_per_atom": 5.0, "centre_eV": -3.39, "lower_mark_eV": -6.0, "upper_mark_eV": -1.5}}, "shares_within_0.3_eV_of_the_valence_band_top_percent": {"Ru 4d": 53, "O 2p": 39, "Ba 5d": 3, "Y 4d": 1, "Pt 5d": 1, "the rest": 3}, "shares_within_0.3_eV_of_the_conduction_band_bottom_percent": {"Ru 4d": 60, "O 2p": 30, "Ba 5d": 4, "Y 4d": 3, "Pt 5d": 2, "the rest": 2}, "shares_of_the_highest_filled_state_percent": {"O 2p": 48, "Ru 4d": 46, "Ba 5d": 3, "Pt 5d": 1, "Y 4d": 1, "the rest": 2}, "shares_of_the_lowest_empty_state_percent": {"Ru 4d": 62, "O 2p": 24, "Y 4d": 6, "Ba 5d": 4, "Pt 5d": 2, "the rest": 2}}, "ground_state": {"method": "r²SCAN", "program": "our DFT code", "energy_above_hull_meV_per_atom": 3, "magnetic_order": "antiferromagnetic"}, "notes_on_the_results": {"notes": ["The highest energy at which Ba 5p holds most of the states is −11.76 eV, and the next band begins 4.55 eV above that.", "The remaining notes are on the crystal's structure and ground state.", "Without a U, the gap in r²SCAN of a compound with moments on an open d shell can be several times too narrow."]}, "run_times": {"this_property": ["Our DFT code, r²SCAN single point with density of states, 2 runs (60 atoms, 45 k-points, 240-point k-mesh for the density of states, spin-polarised): 23 to 24 min each on 16 vCPUs (AMD EPYC).", "Of these, the runs added for the analysis of the shells (methods run: r²SCAN) used 6.2 vCPU-hours.", "Of these, the runs added for the analysis of the band edges (methods run: r²SCAN) used 6.4 vCPU-hours.", "A calculation may also rest on runs that weren't added for it."]}}